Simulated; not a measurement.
{"formula": "Y3O4Br", "space_group": "Cmcm", "property": "point defect", "of": {"defect": "F on O's site", "site": ["O", "4c", 0, 0.5666, 0.25]}, "method": {"name": "HSE06 supercell at one k-point, with the atoms held where r²SCAN left them after a search in PBEsol, and corrected for its size", "program": "VASP 6.6.1, with our DFT code for the band gap and the permittivities, and pydefect 0.10.1 for the correction"}, "notes": ["VASP then ran HSE06 on six of the defect's structures and on the perfect cell, with the atoms held. Those are the states that were stable in r²SCAN or might become so, and the hybrid hasn't tested any other charge. The valence-band top is the perfect cell's highest level, moved by r²SCAN's step from its k-point to the true top, and the gap of 5.8 eV is HSE06's by our DFT code.", "Only the nearest neighbours are listed, so longer bonds may be left out.", "The remaining notes are on the crystal's structure and ground state.", "The gap in r²SCAN is typically 20 to 30% too narrow, by our tests."], "caution": "Some of these results are doubtful; see the notes after them.", "structure": {"cell": {"a": 4.064, "b": 11.721, "c": 11.616}, "sites": [["Y", "4c", 0, 0.3819, 0.25], ["Y", "8f", 0, 0.3141, 0.603], ["O", "4c", 0, 0.5666, 0.25], ["O", "4c", 0, 0.809, 0.25], ["O", "8f", 0, 0.27, 0.0896], ["Br", "4a", 0, 0, 0]], "relaxed_in": "r²SCAN", "starting_structure": "a calculated one from the Materials Project"}, "values": {"host_band_gap_eV": 5.77, "stable_charges": null, "transition_levels": [{"charges": "+1/0", "above_valence_band_eV": null, "below_conduction_band_eV": null}, {"charges": "0/-1", "above_valence_band_eV": null, "below_conduction_band_eV": null}]}, "ground_state": {"method": "r²SCAN", "program": "our DFT code", "energy_above_hull_meV_per_atom": 0, "magnetic_order": "none"}, "notes_on_the_results": {"notes": ["Charges from +1 to −3 were calculated, in a supercell of 80 atoms whose images lie 11.6 Å apart. There, at one mean-value k-point, away from Γ, VASP relaxed 25 defect structures with PBEsol, and then, with r²SCAN, the best at each charge that the defect held. A relaxation stops, often at its first step in the second functional, once it is predicted to gain under 4 meV more in the first or 8 meV in the second, and that gain is counted. One that runs out of steps may have up to 50 meV left. The size correction (after Kumagai and Oba) uses a static permittivity of 9.4 to 15.0 by axis. Of three sites it is on the one that is lowest at a charge of +1, by 0.31 and 0.44 eV in PBEsol. Its other charges were started only there, and on another site its levels may differ.", "As the Fermi level rises through the gap, the defect's charge seems to go from +1 to 0, then −1. (+1/0) isn't settled: at a charge of 0, the study in r²SCAN, with self-interaction taken out, traps its electron, and the hybrid binds it less than that study does, and by under 0.6 eV if at all, on a structure from that study. Whatever that state's energy, the charges +1 and −1 cross 5.58 eV above the valence-band top and 0.19 eV below the conduction-band bottom, so the donor level is at least that deep. (0/−1) isn't settled: at a charge of 0, the study in r²SCAN, with self-interaction taken out, traps its electron, and the hybrid binds it less than that study does, and by under 0.6 eV if at all, on a structure from that study. The charge of −1 may not be stable at all, since the state at a charge of 0 may lie lower.", "Counting from the valence-band top, the study from r²SCAN's energies, in the same gap, has (+1/0) at 5.21 eV. That study's energy at a charge of 0 isn't plain r²SCAN's, whose self-interaction tends to spread a carrier. The trapped electron's energy is taken from its orbital, as calculated in the same structure without that carrier.", "At a charge of +1, it has 3 Y at 2.26 to 2.35 Å, where O had 3 Y at 2.17 to 2.21 Å. At a charge of −1, it has 3 Y at 2.40 to 2.45 Å, where O had 3 Y at 2.17 to 2.21 Å, and lies 1.1 Å off the site.", "With self-interaction taken out, the study in r²SCAN traps an electron 0.56 eV from the conduction-band bottom, at a charge of 0. Methods can differ by half an eV or more on such a carrier, even on one structure.", "These further numbers aren't settled. A state at a charge of 0 isn't counted, since a carrier is bound less than in r²SCAN with its self-interaction taken out. If it is counted, then by HSE06's own states, at +1, 0, −1, −2 and −3, (+1/0) lies 0.19 eV below the conduction-band bottom, and (0/−1) lies 0.19 eV below the conduction-band bottom.", "No starting structure put a second electron into the first one's distortion, so a state with two may lie lower than any here, which would deepen its level or add one.", "HSE06 often makes so wide a gap too narrow, by a few tenths of an eV or, in the widest, by over 2 eV, so levels may lie further from one edge or both than is given, and one just inside the true gap may be missed."], "on_the_method": {"known_error": "Twenty donors' levels were 0.13 eV from measured ones on average, but the eight deeper than 0.1 eV were 0.3 off and the worst 1.2."}}, "run_times": {"this_property": ["Our DFT code, r²SCAN single point (16 atoms, 40 k-points): 7 s on 4 vCPUs (Intel Xeon 6975P-C).", "Our DFT code, HSE06 single point with band energies (16 atoms, 24 k-points, bands at 1 k-point): 62 s on 16 vCPUs (AMD EPYC).", "Our DFT code, r²SCAN single point with band energies (16 atoms, 96 k-points, bands at 4 k-points): 12 s on 4 vCPUs (AMD EPYC).", "Our DFT code, r²SCAN DFPT Γ-point phonons, permittivity and Born charges with their ground state (16 atoms, 40 k-points, further k-points of its own for the field's response): 46 s on 16 vCPUs (AMD EPYC).", "pydefect, finite-size charge corrections, 36 runs: 2 to 5 s each on 4 vCPUs (AMD EPYC), summing to 1.8 min.", "Its runs, timed or not, include those on the perfect crystal, and the semilocal search for the defect's structures."]}}